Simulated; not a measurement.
{"formula": "NaSr2NpTe4", "space_group": "P2/m", "property": "refractive index and optical absorption", "method": {"name": "r²SCAN+rVV10 by independent particles, moved to HSE06's gap, without excitons, local fields, phonons or spin–orbit coupling", "program": "dft", "known_error": "We have no test on magnets, and in our tests on 54 other crystals with direct gaps over 1.2 eV, it missed the refractive index measured below the gap by 3% on average."}, "notes": ["In a magnet one shift for all transitions is crude, and those within an ion's own shell, which colour many such crystals, are missing. With Np, spin–orbit coupling could lower the edge by anything from almost nothing to about 1.2 eV, and no value from this spectrum is corrected for that. If p, d or f levels of Np and Te form a band edge, spin–orbit coupling mixes them, which can brighten a weak or forbidden transition, though not one that parity forbids, and can shrink the spread between polarisations. r²SCAN+rVV10 misplaces the f levels of Np, so the transitions from or to them are unreliable.", "Spin–orbit coupling, which is left out, splits a partly filled f shell, and may change the gap and this spectrum markedly.", "The onsets share the error of HSE06's gap. We have no test on such magnets, and in our tests on four magnetic dioxides of actinides HSE06 missed the measured gap by 0.3 eV on average.", "The remaining notes are on the crystal's structure and ground state.", "A partly filled 5f shell has several states in r²SCAN, and a calculation can end in one that is up to 0.1 eV per atom above the lowest, with another gap and another ranking of the magnetic orders.", "The ground state's moments on neptunium are the spins alone, without the orbital moments that spin–orbit coupling brings. The real moments on neptunium, and their order, may be quite different, or they may vanish.", "With moments on an open 5f shell, the gap in r²SCAN+rVV10 was typically one to two thirds of HSE06's in our tests, both without spin–orbit coupling, which may narrow them.", "With spin–orbit coupling a gap in r²SCAN+rVV10 is usually too narrow, so it needn't be nearer the real one than the gap without.", "r²SCAN+rVV10 can choose the wrong magnetic order, or give one to a crystal that really has none."], "caution": "Some of these results are doubtful; see the notes after them.", "values": {"refractive_index_at_long_wavelengths": 2.51, "electronic_permittivity": 6.28, "refractive_index_at_589_nm": 2.81, "refractive_index_at_589_nm_by_polarisation": {"at 42° from c": 2.72, "at 23° from a": 2.84, "along b": 2.89}, "birefringence_at_long_wavelengths": 0.1, "birefringence_at_589_nm": 0.165, "abbe_number": null, "onset_of_direct_absorption_at_1_per_μm_eV": 1.87, "onset_above_band_gap_eV": 0.31, "onset_of_direct_absorption_at_10_per_μm_eV": 2.85, "direct_absorption_at_589_nm_per_μm": 2.9, "efficiency_of_an_ideal_solar_cell_0.5_μm_thick_by_direct_absorption_percent": 20.7}, "structure": {"cell": {"a": 7.966, "b": 4.621, "c": 7.964, "beta": 108.91}, "sites": [["Na", "1a", 0, 0, 0], ["Sr", "1e", 0.5, 0.5, 0], ["Sr", "1g", 0.5, 0, 0.5], ["Np", "1f", 0, 0.5, 0.5], ["Te", "2m", 0.2363, 0, 0.7428], ["Te", "2n", 0.2402, 0.5, 0.2534]], "relaxed_in": "r²SCAN+rVV10", "starting_structure": "a calculated one from the Alexandria database"}, "ground_state": {"method": "r²SCAN+rVV10", "program": "dft", "energy_above_hull_meV_per_atom": 30, "magnetic_order": "antiferromagnetic"}, "notes_on_the_results": {"notes": ["Every transition is moved up by 0.54 eV, which makes the least direct gap 1.55 eV, as in HSE06. That is also its band gap.", "The transition across r²SCAN+rVV10's least direct gap is forbidden or nearly so: its Kane energy 2|p|²/m is under 0.01 eV. The first transition at that point whose mean Kane energy is 1 eV or more lies 1.48 eV higher.", "Direct absorption that is under 1 per μm, but can still matter in a thick piece, begins at the least direct gap of 1.55 eV.", "Some polarisation reaches 1 per μm at 1.80 eV, and at 2.35 eV all of them do, a spread of 0.56 eV. The first polarisation lies along b and the last at 32° from c, 90° apart.", "Up to 9 eV, the mean ε₂, smoothed by 0.1 eV, has a peak of 8.8 at 6.2 eV.", "Light of 589 nm lies above the direct gap, so the index there is the real part of a complex one, which we haven't tested and which can change fast with the wavelength. The mean index rises by 0.0954 from 656 to 486 nm, for an Abbe number of 19.0, which doesn't count, since the crystal absorbs at or near those wavelengths.", "Sunlight (AM1.5G) offers 27.2 mA/cm² above the band gap of 1.55 eV, of which a film 500 nm thick on a mirror, with no reflection at its front, absorbs 18.0. With only the radiative loss of a perfect absorber with that gap, a film's efficiency would be 20.7%."]}, "run_times": {"this_property": ["HSE06 single point with band energies (16 atoms, 18 k-points, bands at 5 k-points, spin-polarised): 27 min on 16 vCPUs (Intel Xeon).", "HSE06 single point with band energies (16 atoms, 18 k-points, bands at 5 k-points, spin-polarised): 9.2 min on 32 vCPUs (AMD EPYC).", "PBEsol+U single point, 3 runs (16 atoms, 6 k-points, spin-polarised): 9 to 66 s each on 4 vCPUs (AMD EPYC), summing to 1.9 min.", "PBEsol+U search for the lowest filling of the orbitals (16 atoms, 6 k-points, spin-polarised, light settings): 1.7 min on 4 vCPUs (AMD EPYC).", "r²SCAN+rVV10 single point with independent-particle optics, 2 runs (16 atoms, 64 k-points, spin-polarised): 1.8 min (1 k-point for the optics, 71 empty bands) and 82 min (139 empty bands, k·p interpolation between the k-points) on 16 vCPUs (Intel Xeon).", "Together these used 35 vCPU-hours."]}}